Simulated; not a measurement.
{"formula": "PdSb2", "space_group": "Pnnm", "property": "Bader charges", "method": {"name": "r²SCAN, with Bader's analysis of the density", "program": "our DFT code", "known_error": "In our tests on over 100 crystals, our DFT code's and VASP's mean charges of an element differed by 0.01 e in the median, and by about 0.3 e at most, in perchlorates, where our DFT code's match a calculation with all the electrons."}, "notes": ["A Bader charge is not an oxidation state: in a salt it's usually smaller, and in an alloy it also counts how the atoms share the space.", "Our own script averages the atoms' charges, and gives any maximum of the density on a bond between two like atoms of a non-metal or metalloid to those atoms.", "Electrons between the atoms, as in an electride, count as an atom's unless the density has a maximum there.", "The values leave out spin–orbit coupling."], "structure": {"cell": {"a": 5.33, "b": 6.577, "c": 4.095}, "sites": [["Pd", "2a", 0, 0, 0], ["Sb", "4g", 0.2128, 0.3665, 0]], "relaxed_in": "r²SCAN", "starting_structure": "a calculated one from the Alexandria database"}, "values": {"mean_charges_e": {"Pd": -0.55, "Sb": 0.27}, "mean_basin_volumes_Å3": {"Pd": 20.0, "Sb": 25.9}}, "ground_state": {"method": "r²SCAN", "program": "our DFT code", "energy_above_hull_meV_per_atom": 0, "magnetic_order": "none"}, "run_times": {"this_property": ["Our DFT code, r²SCAN single point with Bader charges (6 atoms, 630 k-points): 22 s on 4 vCPUs (AMD EPYC)."]}}